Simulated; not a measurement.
{"formula": "Ti6Ir5Ga", "space_group": "C2/m", "property": "plasma frequency and Fermi velocity", "method": {"name": "r²SCAN", "program": "The DFT code and BoltzTraP2 26.3.1", "known_error": "In our tests on 28 metals, its plasma frequencies missed the measured ones by 13% in the median and were mostly too high, most of all in the magnets Fe and FeSn, at 1.7 and 2.6 times the measured."}, "notes": ["BoltzTraP2 interpolated the bands from 3455 irreducible k-points. The sums over the Fermi surface are at 300 K, without spin–orbit coupling. The plasma frequency is Drude's, unscreened. All electrons are taken to have one mean free path λ, which isn't calculated. Correlations that make electrons heavier are left out.", "These are the figures of the magnetic order that is given, and can change much with that order.", "The remaining notes are on the crystal's structure and ground state.", "r²SCAN can give a metal moments that are too large, or that the real one lacks, and can choose the wrong order."], "structure": {"cell": {"a": 13.7, "b": 5.934, "c": 4.528, "beta": 101.92}, "sites": [["Ti", "4g", 0, 0.2495, 0], ["Ti", "8j", 0.1759, 0.248, 0.6334], ["Ir", "2c", 0, 0, 0.5], ["Ir", "4i", 0.158, 0, 0.117], ["Ir", "4i", 0.3443, 0, 0.8926], ["Ga", "2d", 0, 0.5, 0.5]], "relaxed_in": "r²SCAN", "starting_structure": "a calculated one from the Alexandria database"}, "values": {"plasma_frequency_eV": 1.71, "rms_fermi_velocity_1e5_m_per_s": 2.58, "resistivity_times_mean_free_path_1e-16_ohm_m2": 49.4, "lowest_plasma_frequency_eV": 1.16, "highest_plasma_frequency_eV": 2.23, "resistivity_times_mean_free_path_along_best_axis_1e-16_ohm_m2": 32.1, "resistivity_times_mean_free_path_along_worst_axis_1e-16_ohm_m2": 91.5}, "ground_state": {"method": "r²SCAN", "program": "dft", "energy_above_hull_meV_per_atom": 10, "magnetic_order": "antiferromagnetic"}, "notes_on_the_results": {"notes": ["The plasma frequency is 2.23 eV along b, 1.56 at 21° from c and 1.16 at 14° from [101], with a root mean square of 1.71. On their own k-mesh, these sums have 0.25 states per eV and atom at the Fermi level.", "The resistivity times λ is 32.1 × 10⁻¹⁶ Ω m² along b, 53.9 at 19° from c and 91.5 at 19° from the normal to the bc plane, with a harmonic mean of 49.4."]}, "run_times": {"this_property": ["r²SCAN single point with band energies, 22 runs (24 atoms, 288 k-points, spin-polarised): from 76 s (bands at 58 k-points) to 4.3 min (bands at 345 k-points) on 16 vCPUs (AMD EPYC), summing to 61 min.", "BoltzTraP2, band interpolation and Boltzmann transport, 4 runs (24 atoms, 20 bands): from 3 s (58 irreducible k-points) to 12 s (1,214 irreducible k-points) on 4 vCPUs (AMD EPYC), summing to 22 s.", "BoltzTraP2, band interpolation and Boltzmann transport (24 atoms, 20 bands, 3,455 irreducible k-points): 37 s on 32 vCPUs (Intel Xeon).", "Together these used 17 vCPU-hours."]}}